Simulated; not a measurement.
{"formula": "Ti5Sn", "space_group": "Cmmm", "property": "magnetic moments under pressure", "method": {"name": "r²SCAN, from cells of slightly less and more volume with the shape and atoms relaxed, at 0 K", "program": "dft", "known_error": "In our tests of r²SCAN on three strongly magnetic metals, the net moment's fall with pressure was within 12% of the measured one in two of them, but three times too small in YFe₂, and in 29 crystals whose d ln m/d ln V was 1 or more, another meta-GGA found no magnetic order in half, and typically differed by a factor of two in the rest."}, "notes": ["The values leave out spin–orbit coupling.", "The remaining notes are on the crystal's structure and ground state.", "r²SCAN can give a metal moments that are too large, or that the real one lacks, and can choose the wrong order."], "caution": "Some of these results are doubtful; see the notes after them.", "structure": {"cell": {"a": 4.063, "b": 13.186, "c": 4.02}, "sites": [["Ti", "2a", 0, 0, 0], ["Ti", "4i", 0, 0.3269, 0], ["Ti", "4j", 0, 0.1744, 0.5], ["Sn", "2c", 0.5, 0, 0.5]], "relaxed_in": "r²SCAN", "starting_structure": "a calculated one from the Alexandria database"}, "values": {"log_moment_slope_with_log_volume": null, "hydrostatic_bulk_modulus_GPa": 110}, "ground_state": {"method": "r²SCAN", "program": "dft", "energy_above_hull_meV_per_atom": 19, "magnetic_order": "antiferromagnetic"}, "notes_on_the_results": {"notes": ["With 2% less and more volume (steps of 0.02 in ln V), and the shape and atoms relaxed, in the same magnetic order, the pressure changes by +2.23 and −2.16 GPa, which is a bulk modulus of 110 GPa. Each 1% of volume changes a by 0.20%, b by 0.29% and c by 0.51%.", "The integral of the spin density's size, which is 0.34 μB per atom, changes by +18.71% when squeezed and by +9.50% when stretched. Those make no single slope, as where the spin state changes. The squeezed side alone gives a d ln m/d ln V of −9.35 and the stretched side 4.75, and neither counts as a result."]}, "run_times": {"this_property": ["r²SCAN relaxation in a fixed cell, 8 runs (12 atoms, 400 k-points, spin-polarised): from 54 s (3 steps) to 3.7 min (4 steps) on 16 vCPUs (Intel Xeon), summing to 15 min."]}}